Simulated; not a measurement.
{"formula": "C24H22Mn3N28", "space_group": "C2", "property": "Bader charges", "method": {"name": "r²SCAN+rVV10, with Bader's analysis of the density", "program": "our DFT code", "known_error": "In our tests on over 100 crystals, our DFT code's and VASP's mean charges of an element differed by 0.01 e in the median, and by about 0.3 e at most, in perchlorates, where our DFT code's match a calculation with all the electrons."}, "notes": ["Sites are numbered by element in the order of the structure's list, and are given only where an element's atoms differ by 0.05 e or more.", "A Bader charge is not an oxidation state: in a salt it's usually smaller, and in an alloy it also counts how the atoms share the space.", "Our own script averages the atoms' charges, and gives any maximum of the density on a bond between two like atoms of a non-metal or metalloid to those atoms.", "The remaining notes are on the crystal's structure and ground state.", "r²SCAN makes azides too stable beside N₂. So an azide can seem stable though the real one would release energy by giving off N₂.", "Without a U, the gap in r²SCAN+rVV10 of a compound with moments on an open d shell can be several times too narrow.", "r²SCAN+rVV10 can choose the wrong magnetic order, or give one to a crystal that really has none."], "caution": "The crystal's structure or ground state is in some doubt; see the notes after the results.", "structure": {"cell": {"a": 16.784, "b": 10.728, "c": 12.361, "beta": 129.66}, "sites": [["Mn", "2a", 0, -0.0005, 0], ["Mn", "4c", 0.114, 0.5325, 0.0301], ["C", "4c", 0.0542, 0.0518, 0.2934], ["C", "4c", 0.0989, 0.0327, 0.4331], ["C", "4c", 0.1213, 0.4892, 0.7798], ["C", "4c", 0.1207, 0.5186, 0.6699], ["C", "4c", 0.1349, 0.8783, 0.2927], ["C", "4c", 0.1262, 0.6429, 0.6445], ["C", "4c", 0.1337, 0.696, 0.8389], ["C", "4c", 0.132, 0.7335, 0.7296], ["C", "4c", 0.1389, 0.7862, 0.9335], ["C", "4c", 0.1518, 0.7984, 0.2148], ["C", "4c", 0.1644, 0.9312, 0.5036], ["C", "4c", 0.1825, 0.8526, 0.4325], ["N", "4c", 0.0561, 0.5277, 0.1436], ["N", "4c", 0.0709, 0.9767, 0.2238], ["N", "4c", 0.0923, 0.5386, 0.2639], ["N", "4c", 0.1135, 0.1253, 0.0414], ["N", "4c", 0.114, 0.8288, 0.0891], ["N", "4c", 0.1186, 0.232, 0.0236], ["N", "4c", 0.1251, 0.5503, 0.3785], ["N", "4c", 0.1219, 0.7408, 0.0164], ["N", "4c", 0.114, 0.211, 0.697], ["N", "4c", 0.1269, 0.3363, 0.0062], ["N", "4c", 0.1288, 0.5754, 0.8637], ["N", "4c", 0.16, 0.9047, 0.9314], ["N", "4c", 0.1676, 0.1247, 0.7451], ["N", "4c", 0.2226, 0.0348, 0.7926], ["H", "4c", 0.0019, 0.1294, 0.2349], ["H", "4c", 0.0815, 0.097, 0.4831], ["H", "4c", 0.1164, 0.3933, 0.8024], ["H", "4c", 0.115, 0.4448, 0.6056], ["H", "4c", 0.1247, 0.6682, 0.5584], ["H", "4c", 0.1354, 0.8314, 0.7116], ["H", "4c", 0.1637, 0.9673, 0.9959], ["H", "4c", 0.1815, 0.936, 0.8751], ["H", "4c", 0.196, 0.7131, 0.264], ["H", "4c", 0.2017, 0.9159, 0.6133], ["H", "4c", 0.2329, 0.7722, 0.483]], "relaxed_in": "r²SCAN+rVV10", "starting_structure": "a measured one from the Crystallography Open Database"}, "values": {"mean_charges_e": {"Mn": 1.53, "C": 0.33, "N": -0.58, "H": 0.17}, "charges_of_unlike_sites_e": {"C1": 0.55, "C2": -0.02, "C3": 0.54, "C4": -0.01, "C5": 0.53, "C6": -0.02, "C7": 0.55, "C8": -0.02, "C9": 1.25, "C10": 0.66, "C11": -0.02, "C12": 0.0, "N1": -0.49, "N2": -1.35, "N3": -0.23, "N4": -0.36, "N5": -0.88, "N6": -0.19, "N7": -0.08, "N8": -0.86, "N9": -0.12, "N10": -0.26, "N11": -1.35, "N12": -1.33, "N13": -0.25, "N14": -0.44, "H1": 0.09, "H2": 0.11, "H3": 0.13, "H4": 0.1, "H5": 0.1, "H6": 0.09, "H7": 0.48, "H8": 0.5, "H9": 0.1, "H10": 0.1, "H11": 0.09}, "mean_basin_volumes_Å3": {"Mn": 10.1, "C": 10.4, "N": 14.2, "H": 5.5}}, "ground_state": {"method": "r²SCAN+rVV10", "program": "our DFT code", "energy_above_hull_meV_per_atom": 297, "magnetic_order": "ferrimagnetic", "kind_of_order_is_decided_in_this_method": false}, "notes_on_the_results": {"notes": ["The basins leave out 7% of the cell, where the density is under 0.001 electrons per bohr³.", "The remaining notes are on the crystal's structure and ground state.", "Its volume ends 6% smaller than in the measured structure from which it began. The calculation leaves out thermal and zero-point expansion.", "The magnetic order is undecided, since the lowest states are too close to rank with confidence."]}, "run_times": {"this_property": ["Our DFT code, r²SCAN+rVV10 single point with Bader charges (77 atoms, 48 k-points, spin-polarised): 3.5 min on 16 vCPUs (AMD EPYC)."]}}